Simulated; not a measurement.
{"formula": "Ca3CoAl4O10", "space_group": "Pca2_1", "property": "electric field gradients and quadrupole couplings", "method": {"name": "r²SCAN+U (U = 2.3 eV on Co)", "program": "dft", "known_error": "In our tests on 74 crystals, none a known magnet or with a U, 83 quadrupole couplings lay typically 10% from the measured ones, but small ones can be far off, and in four salts with nearly degenerate d orbitals Fe's Mössbauer splittings were mostly 1.6 to 3 times too large."}, "notes": ["The gradients are for atoms at rest. Vzz is the tensor's principal value of largest size. A coupling is the size of eQVzz/h, for the isotope's tabulated quadrupole moment Q (Stone, IAEA, INDC(NDS)-0833, 2021). A site's number counts its element's sites in the structure's order.", "The gradients are those of the magnetic state, whose order, uneven filling of the orbitals or slight distortion can give a site a gradient or an asymmetry that the structure's symmetry forbids. Where it makes a site's atoms differ, the largest is given. An NQR line leaves out the hyperfine field of that order, which would split it.", "The remaining notes are on the crystal's structure and ground state.", "In our tests on oxides, the gap in r²SCAN with a U missed measured ones by 0.5 eV on average, and was about as often too wide as too narrow.", "r²SCAN+U can choose the wrong magnetic order, or give one to a crystal that really has none."], "caution": "Some of these results are doubtful; see the notes after them.", "values": {"sites": {"Ca1": {"Vzz_1e21_V_per_m2": -3.4, "asymmetry": 0.76, "isotope": "43Ca", "quadrupole_coupling_size_MHz": 3.36, "highest_NQR_line_MHz": 0.675}, "Ca2": {"Vzz_1e21_V_per_m2": -3.51, "asymmetry": 0.38, "isotope": "43Ca", "quadrupole_coupling_size_MHz": 3.46, "highest_NQR_line_MHz": 0.731}, "Ca3": {"Vzz_1e21_V_per_m2": -1.87, "asymmetry": 0.43, "isotope": "43Ca", "quadrupole_coupling_size_MHz": 1.85, "highest_NQR_line_MHz": 0.388}, "Co": {"Vzz_1e21_V_per_m2": -3.05, "asymmetry": 0.41, "isotope": "59Co", "quadrupole_coupling_size_MHz": 31.0, "highest_NQR_line_MHz": 6.52}, "Al1": {"Vzz_1e21_V_per_m2": -1.41, "asymmetry": 0.49, "Vzz_axis": "at 20° to its shortest bond (to O)", "isotope": "27Al", "quadrupole_coupling_size_MHz": 4.98, "highest_NQR_line_MHz": 1.43}, "Al2": {"Vzz_1e21_V_per_m2": 1.12, "asymmetry": 0.57, "Vzz_axis": "at 70° to its shortest bond (to O)", "isotope": "27Al", "quadrupole_coupling_size_MHz": 3.98, "highest_NQR_line_MHz": 1.13}, "Al3": {"Vzz_1e21_V_per_m2": -2.21, "asymmetry": 0.25, "Vzz_axis": "along b (towards a neighbouring O)", "isotope": "27Al", "quadrupole_coupling_size_MHz": 7.84, "highest_NQR_line_MHz": 2.32}, "Al4": {"Vzz_1e21_V_per_m2": -0.76, "asymmetry": 0.14, "Vzz_axis": "at 13° to its shortest bond (to O)", "isotope": "27Al", "quadrupole_coupling_size_MHz": 2.69, "highest_NQR_line_MHz": 0.805}, "O1": {"Vzz_1e21_V_per_m2": 4.71, "asymmetry": 0.66, "isotope": "17O", "quadrupole_coupling_size_MHz": 2.92, "highest_NQR_line_MHz": 0.817}, "O2": {"Vzz_1e21_V_per_m2": -2.87, "asymmetry": 0.96, "isotope": "17O", "quadrupole_coupling_size_MHz": 1.78, "highest_NQR_line_MHz": 0.473}, "O3": {"Vzz_1e21_V_per_m2": 2.92, "asymmetry": 0.17, "isotope": "17O", "quadrupole_coupling_size_MHz": 1.81, "highest_NQR_line_MHz": 0.539}, "O4": {"Vzz_1e21_V_per_m2": 2.53, "asymmetry": 0.91, "isotope": "17O", "quadrupole_coupling_size_MHz": 1.56, "highest_NQR_line_MHz": 0.42}, "O5": {"Vzz_1e21_V_per_m2": -3.11, "asymmetry": 1.0, "isotope": "17O", "quadrupole_coupling_size_MHz": 1.93, "highest_NQR_line_MHz": 0.509}, "O6": {"Vzz_1e21_V_per_m2": 1.26, "asymmetry": 0.18, "isotope": "17O", "quadrupole_coupling_size_MHz": 0.777, "highest_NQR_line_MHz": 0.232}, "O7": {"Vzz_1e21_V_per_m2": -1.73, "asymmetry": 0.76, "isotope": "17O", "quadrupole_coupling_size_MHz": 1.07, "highest_NQR_line_MHz": 0.295}, "O8": {"Vzz_1e21_V_per_m2": 2.73, "asymmetry": 0.7, "isotope": "17O", "quadrupole_coupling_size_MHz": 1.69, "highest_NQR_line_MHz": 0.469}, "O9": {"Vzz_1e21_V_per_m2": -1.85, "asymmetry": 0.93, "isotope": "17O", "quadrupole_coupling_size_MHz": 1.15, "highest_NQR_line_MHz": 0.307}, "O10": {"Vzz_1e21_V_per_m2": 1.74, "asymmetry": 0.97, "isotope": "17O", "quadrupole_coupling_size_MHz": 1.08, "highest_NQR_line_MHz": 0.286}}}, "structure": {"cell": {"a": 16.785, "b": 5.123, "c": 10.681}, "sites": [["Ca", "4a", 0.1066, 0.213, 0], ["Ca", "4a", 0.1099, 0.2125, 0.3515], ["Ca", "4a", 0.2087, 0.2312, 0.6609], ["Co", "4a", 0.0794, 0.6486, 0.523], ["Al", "4a", 0.0302, 0.1384, 0.6752], ["Al", "4a", 0.0754, 0.638, 0.8215], ["Al", "4a", 0.1642, 0.7668, 0.1716], ["Al", "4a", 0.2479, 0.707, 0.9205], ["O", "4a", 0.0055, 0.5138, 0.9257], ["O", "4a", 0.0555, 0.4711, 0.682], ["O", "4a", 0.0713, 0.9319, 0.172], ["O", "4a", 0.0718, 0.979, 0.8087], ["O", "4a", 0.0869, 0.0204, 0.5486], ["O", "4a", 0.1656, 0.43, 0.1716], ["O", "4a", 0.1698, 0.5123, 0.8608], ["O", "4a", 0.1818, 0.4885, 0.4805], ["O", "4a", 0.2115, 0.9142, 0.0404], ["O", "4a", 0.2139, 0.9106, 0.3009]], "relaxed_in": "r²SCAN+U (U = 2.3 eV on Co)", "starting_structure": "a calculated one from the Materials Project"}, "ground_state": {"method": "r²SCAN+U", "program": "dft", "energy_above_hull_meV_per_atom": 10, "magnetic_order": "ferromagnetic", "kind_of_order_is_decided_in_this_method": false}, "notes_on_the_results": {"notes": ["By Löwdin's projections, Al1's p orbital along the axis of Vzz holds 0.45 electrons, and the two across it 0.41 each on average; Al2's p orbital along the axis of Vzz holds 0.41 electrons, and the two across it 0.43 each on average; Al3's p orbital along the axis of Vzz holds 0.44 electrons, and the two across it 0.41 each on average. These counts move charge from anions to cations, so they compare only between sites with like neighbours, and to about 0.03 electron. In our tests an imbalance of under 0.2 electron followed the gradient poorly.", "Where the asymmetry is near 1, Vzz's sign and axis say little.", "The remaining notes are on the crystal's structure and ground state.", "The magnetic order is undecided, since the lowest states are too close to rank with confidence.", "The gap depends on the order: in r²SCAN+U and on the same k-points, another state, with opposed spins and no net moment, has a gap that is 0.17 eV wider.", "The electrons with a U may settle in several states, and this is the lowest that a search found in this cell."]}, "run_times": {"this_property": ["r²SCAN+U single point with electric field gradients (72 atoms, 48 k-points, spin-polarised): 4.5 min on 16 vCPUs (AMD EPYC).", "r²SCAN+U single point (72 atoms, 48 k-points, spin-polarised): 5.6 min on 16 vCPUs (AMD EPYC).", "Together these used 2.7 vCPU-hours."]}}